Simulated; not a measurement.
{"material": "amorphous Ti₅₅Zr₂₃Si₁₇B₅", "family": "amorphous metals", "design": {"base": "Ti", "second": "Si", "second_percent": 17, "third": "Zr", "third_percent": 23, "fourth": "B", "fourth_percent": 5}, "nominal_atomic_percent": {"B": 5.0, "Si": 17.0, "Ti": 55.0, "Zr": 23.0}, "method": "One cell of this glass, which learned potentials quenched from the melt and DFT then relaxed. One cell's values scatter about the glass's. So fast a quench leaves more disorder than a real glass has, and the composition may really crystallise or unmix. VASP then calculated the cells in r²SCAN at one k-point, without spin. A cell counts as relaxed if no force is over 0.15 eV/Å. For the moduli, our DFT code relaxed the atoms of this cell further, to a tolerance of 0.01 eV/Å, in r²SCAN at one k-point, at VASP's volume and with spin treated as in VASP. No atom moved by more than 0.05 Å. Our DFT code then relaxed the atoms again under each of six strains, at ±1%. A cell gives no moduli if an atom then moves by over 0.15 Å. One k-point is coarse for a metal, so a finer mesh could move the moduli either way. The moduli are Voigt's averages, an upper bound. Neighbours are counted within the mean of their solid-angle shells (but within 0.4 Å of the sum of their covalent radii for a pair of B or P with B, Si, P or Ge), and their means are over the atoms. The mean bond length averages each kind of bond's median. The formation energy is from the elements' crystals and molecules, whose runs had their own cutoff and k-meshes, with no correction.", "check_against_measurements": {"summary": "Against measurements on amorphous metals, this method's mean error, and its root-mean-square error in a change, were: density 3% high and 9% (31 cases); Young's modulus 9% low and 17% (58 cases, and 2 with no value). Over amorphous materials of all sorts, they were 1% high and 2% for 50 bond lengths, and 1% high and 13% for 53 coordination numbers. No formation energy or thermal conductivity was compared. Magnetisations were compared almost only for alloys rich in Fe, Co and Ni. The spins start parallel, so a dilute alloy can keep a moment here and really be no ferromagnet, as Co₄₅Y₅₅ did, with 0.12 T. Moduli for which DFT relaxed the atoms under strain, as here, weren't compared with measurements. In those that were, a learned potential proposed how the atoms shift, which relaxes them less fully, and so gives stiffer values. So this record's method is probably further below measured moduli, on average, than that comparison shows.", "properties": {"density": {"bar": "missed, with an error in a change of 9%, against a bar of 5.5% and 80% for predicting no change", "least_change_taken_as_resolved": "10%"}, "Young's modulus": {"bar": "unchecked", "least_change_taken_as_resolved": "22%"}}}, "atoms_in_the_cell": {"B": 6, "Si": 17, "Ti": 56, "Zr": 23}, "density_g_per_cm3": 5.005, "youngs_modulus_gpa": 109.86, "mean_coordination": 11.882, "mean_bond_length_angstrom": 2.901, "formation_energy_ev_per_atom": -0.278, "bulk_modulus_gpa": 115.317, "shear_modulus_gpa": 40.955, "failures": [], "structure_from_the_learned_potential": {"cubic_cell_side_angstrom": 12.131, "positions_angstrom": {"B": [[10.225, 8.819, 5.268], [10.489, 5.216, 6.092], [2.754, 4.308, 8.024], [7.275, 6.38, 3.076], [10.776, 7.437, 4.425], [3.132, 4.582, 3.279]], "Si": [[0.762, 9.559, 10.709], [3.059, 1.338, 3.569], [7.187, 2.511, 8.053], [9.459, 8.333, 0.895], [4.087, 5.741, 12.081], [8.202, 7.629, 8.857], [9.92, 12.124, 2.209], [0.129, 1.5, 9.709], [4.543, 1.342, 11.176], [5.338, 9.274, 11.176], [7.923, 11.867, 9.633], [0.656, 10.773, 4.166], [3.342, 8.289, 3.309], [1.838, 10.226, 6.13], [0.246, 6.447, 8.842], [10.808, 4.605, 10.974], [6.451, 1.565, 5.888]], "Ti": [[11.28, 4.786, 1.423], [10.743, 0.466, 4.604], [2.41, 3.53, 5.645], [4.476, 5.986, 7.533], [6.348, 8.016, 6.981], [8.774, 7.997, 3.456], [2.027, 1.975, 11.531], [2.647, 6.207, 9.779], [10.531, 11.636, 9.648], [11.509, 1.329, 7.29], [11.415, 10.459, 6.408], [1.528, 4.628, 11.96], [1.943, 6.226, 6.894], [3.934, 8.507, 8.93], [4.541, 9.85, 1.494], [1.272, 0.77, 5.525], [8.098, 1.38, 3.74], [6.506, 5.79, 5.113], [0.773, 11.891, 11.576], [3.979, 0.953, 5.941], [10.816, 10.434, 0.215], [10.069, 5.617, 8.513], [0.985, 8.247, 4.578], [11.356, 3.045, 5.02], [3.431, 0.184, 1.175], [3.273, 10.835, 3.971], [6.522, 4.707, 12.09], [5.043, 5.94, 2.533], [10.051, 2.664, 2.58], [9.624, 5.362, 3.938], [0.424, 5.539, 4.539], [10.804, 9.713, 3.092], [0.821, 3.995, 9.612], [8.846, 0.462, 11.997], [6.942, 2.134, 10.549], [0.092, 4.218, 7.161], [8.855, 6.97, 6.232], [11.461, 7.326, 6.637], [6.614, 1.864, 1.03], [3.766, 8.486, 6.017], [6.214, 10.013, 8.901], [3.618, 6.068, 4.773], [10.778, 8.579, 9.205], [7.333, 4.026, 2.698], [1.383, 8.623, 8.233], [5.482, 0.651, 8.457], [11.418, 7.214, 2.328], [3.008, 8.132, 11.656], [7.967, 10.453, 1.67], [4.877, 3.359, 7.134], [8.38, 9.548, 10.904], [8.818, 5.863, 1.463], [8.788, 3.408, 0.135], [6.246, 11.572, 11.696], [8.809, 6.351, 11.026], [3.808, 10.863, 7.582]], "Zr": [[11.327, 2.102, 0.024], [9.696, 2.68, 9.299], [8.624, 10.648, 4.565], [8.882, 9.827, 7.527], [3.992, 3.271, 1.25], [0.578, 0.392, 2.258], [1.103, 11.393, 8.513], [2.079, 6.326, 1.898], [3.368, 11.013, 10.562], [5.62, 0.16, 3.145], [8.744, 0.552, 6.99], [8.582, 3.578, 6.041], [7.264, 5.05, 8.649], [5.78, 6.896, 10.12], [6.049, 10.918, 5.976], [5.992, 8.566, 3.89], [5.057, 3.299, 4.204], [1.208, 3.248, 2.667], [4.262, 3.835, 10.062], [11.863, 7.139, 11.466], [2.563, 1.856, 8.346], [6.72, 7.787, 0.909], [1.415, 9.602, 1.541]]}}, "structure_relaxed_by_dft": {"cubic_cell_side_angstrom": 12.086, "positions_angstrom": {"B": [[10.595, 8.504, 4.639], [10.623, 5.519, 5.823], [2.747, 4.197, 7.979], [7.214, 6.298, 2.993], [10.79, 6.813, 4.647], [3.102, 4.544, 3.237]], "Si": [[0.949, 9.446, 10.762], [2.951, 1.181, 3.547], [6.846, 2.683, 8.253], [9.309, 8.385, 0.897], [4.197, 5.641, 11.937], [8.297, 7.74, 8.862], [9.372, 0.132, 2.541], [0.133, 1.504, 9.662], [4.393, 1.284, 10.941], [5.319, 9.338, 11.174], [7.652, 11.895, 9.757], [0.566, 10.687, 4.053], [3.342, 8.197, 3.228], [1.54, 9.906, 6.165], [0.406, 6.445, 8.822], [10.841, 4.691, 10.93], [6.279, 1.622, 6.08]], "Ti": [[11.413, 4.742, 1.464], [10.632, 0.427, 4.706], [2.307, 3.41, 5.514], [4.627, 6.061, 7.353], [6.444, 8.013, 6.904], [8.761, 7.891, 3.403], [2.007, 2.063, 11.527], [2.8, 6.058, 9.657], [10.202, 12.061, 9.746], [11.364, 1.575, 7.257], [11.091, 10.246, 6.028], [1.667, 4.608, 11.82], [2.063, 6.117, 6.83], [4.162, 8.433, 8.802], [4.538, 9.85, 1.565], [1.208, 0.583, 5.59], [8.069, 1.625, 4.245], [6.608, 5.7, 5.045], [0.674, 11.856, 11.549], [3.881, 0.94, 5.88], [10.756, 10.113, 11.765], [10.154, 5.728, 8.414], [0.925, 8.172, 4.304], [11.348, 3.028, 4.853], [3.28, 0.177, 1.137], [3.156, 10.701, 4.068], [6.653, 4.768, 11.922], [5.005, 5.87, 2.44], [9.903, 2.652, 2.543], [9.424, 5.174, 3.837], [0.589, 5.387, 4.356], [10.634, 9.951, 2.733], [0.827, 3.936, 9.497], [8.914, 0.2, 12.073], [6.947, 2.112, 10.772], [0.115, 4.329, 7.029], [9.1, 7.329, 6.209], [11.764, 7.606, 6.634], [7.259, 1.518, 1.493], [3.706, 8.437, 5.983], [6.217, 10.032, 8.858], [3.729, 5.997, 4.717], [10.895, 8.523, 9.202], [7.17, 3.979, 2.593], [1.825, 8.517, 8.528], [5.335, 0.653, 8.493], [11.26, 7.235, 2.415], [3.099, 8.02, 11.568], [7.727, 10.372, 1.82], [4.668, 3.484, 6.97], [8.111, 9.561, 10.92], [8.865, 5.868, 1.421], [8.875, 3.544, 0.234], [6.117, 11.651, 11.89], [8.961, 6.527, 10.997], [3.446, 10.875, 7.527]], "Zr": [[11.177, 2.183, 12.027], [9.569, 2.904, 9.292], [8.549, 10.429, 4.761], [8.991, 10.091, 7.971], [4.336, 3.112, 1.021], [0.275, 0.42, 2.232], [0.436, 11.077, 8.488], [2.035, 6.274, 1.842], [3.241, 10.935, 10.446], [5.593, 0.129, 3.268], [8.52, 0.636, 7.166], [8.72, 3.712, 6.287], [7.328, 5.201, 8.628], [5.889, 6.985, 10.099], [5.889, 10.885, 6.07], [5.989, 8.493, 3.892], [4.941, 3.189, 4.097], [1.434, 3.1, 2.421], [4.492, 3.747, 9.881], [12.016, 7.073, 11.464], [2.487, 1.708, 8.287], [6.644, 7.725, 0.936], [1.396, 9.576, 1.508]]}}, "run_times": ["tight r²SCAN relaxation in our DFT code, 6 runs (98 to 102 atoms): 22 to 352 s each on 16 vCPUs (AMD EPYC).", "r²SCAN relaxations in our DFT code at a strain of each sign, 29 runs (98 to 102 atoms): 55 to 203 s each on 16 vCPUs (AMD EPYC, Intel Xeon)."]}